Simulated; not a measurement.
{"formula": "Sr2LaF7", "space_group": "P3m1", "property": "dielectric response", "method": {"name": "r²SCAN perturbation theory, at 0 K", "program": "dft", "known_error": "In our tests against measurements, in r²SCAN, electronic permittivities of main-group and closed-shell compounds were typically 4% too high (65 crystals), and static ones under 20 were 4% off (85, mostly measured at room temperature)."}, "notes": ["The indices and the reflectance, at normal incidence, hold well below the gap and above the vibrations, and the polarisability is by Clausius and Mossotti's relation. A single permittivity is a mean over directions, and the single index and the reflectance follow from the mean electronic permittivity. The principal indices are listed lowest first, and the birefringence is their spread.", "Tensors have x along a and y in the plane of a and b, and a Born tensor is that of the atom at its site's listed position, with a row for each direction of the field. An element's sites are numbered in the structure's order.", "The listed frequencies are harmonic, at Γ and transverse, with each degenerate set given once. Stability away from Γ wasn't calculated.", "The static permittivity is for a cell that keeps its shape, so it leaves out any part from a piezoelectric strain.", "The remaining notes are on the crystal's structure and ground state.", "The gap of a halide in r²SCAN is typically 25 to 35% too narrow, by our tests."], "values": {"static_permittivity": 11.4, "electronic_permittivity": 2.42, "ionic_permittivity": 8.96, "refractive_index": 1.56, "principal_refractive_indices": [1.542, 1.563, 1.563], "birefringence": 0.02, "reflectance_below_the_gap": 0.047, "electronic_polarisability_Å3_per_formula_unit": 11.4, "static_permittivity_tensor": [[11.6, 0, 0], [0, 11.6, 0], [0, 0, 11.0]], "electronic_permittivity_tensor": [[2.44, 0, 0], [0, 2.44, 0], [0, 0, 2.38]], "born_charges_e": [{"site": "Sr1", "mean": 2.46, "tensor": [[2.33, 0, 0], [0, 2.33, 0], [0, 0, 2.71]]}, {"site": "Sr2", "mean": 2.49, "tensor": [[2.52, 0, 0], [0, 2.52, 0], [0, 0, 2.44]]}, {"site": "La", "mean": 4.0, "tensor": [[4.29, 0, 0], [0, 4.29, 0], [0, 0, 3.43]]}, {"site": "F1", "mean": -1.24, "tensor": [[-1.16, 0, 0], [0, -1.16, 0], [0, 0, -1.4]]}, {"site": "F2", "mean": -1.28, "tensor": [[-1.4, 0, 0], [0, -1.4, 0], [0, 0, -1.05]]}, {"site": "F3", "mean": -1.29}, {"site": "F4", "mean": -1.23, "tensor": [[-1.2, 0, 0], [0, -1.2, 0], [0, 0, -1.27]]}, {"site": "F5", "mean": -1.41, "tensor": [[-1.79, 0, 0], [0, -1.79, 0], [0, 0, -0.65]]}, {"site": "F6", "mean": -1.27, "tensor": [[-1.19, 0, 0], [0, -1.19, 0], [0, 0, -1.43]]}, {"site": "F7", "mean": -1.24, "tensor": [[-1.11, 0, 0], [0, -1.11, 0], [0, 0, -1.49]]}], "infrared_active_frequencies_cm-1": [72, 81, 108, 147, 153, 174, 181, 210, 216, 242, 255, 270, 279, 312, 321, 365, 398, 422], "permittivity_that_each_adds": [0.0, 0.0, 0.59, 0.9, 2.15, 3.0, 0.18, 0.72, 1.15, 0.03, 0.0, 0.03, 0.01, 0.01, 0.01, 0.0, 0.15, 0.01], "other_optical_frequencies_cm-1": [], "highest_polar_longitudinal_frequency_cm-1": 447}, "structure": {"cell": {"a": 4.104, "c": 10.17}, "sites": [["Sr", "1a", 0, 0, 0], ["Sr", "1b", "1/3", "2/3", 0.3318], ["La", "1c", "2/3", "1/3", 0.6493], ["F", "1a", 0, 0, 0.2393], ["F", "1a", 0, 0, 0.5213], ["F", "1a", 0, 0, 0.7627], ["F", "1b", "1/3", "2/3", 0.0791], ["F", "1b", "1/3", "2/3", 0.6272], ["F", "1c", "2/3", "1/3", 0.4062], ["F", "1c", "2/3", "1/3", 0.901]], "relaxed_in": "r²SCAN", "starting_structure": "a calculated one from the Alexandria database"}, "ground_state": {"method": "r²SCAN", "program": "dft", "energy_above_hull_meV_per_atom": 46, "magnetic_order": "none"}, "notes_on_the_results": {"notes": ["Of the 8.96 that the ions add to the mean permittivity, 3.00 comes from the vibration at 174 cm⁻¹ (kinetic energy 82% F and 10% La), 2.15 from that at 153 cm⁻¹ (86% F) and 1.15 from that at 216 cm⁻¹ (61% F and 38% Sr). The lowest vibration that adds 0.1 or more is at 108 cm⁻¹ (51% F, 39% Sr and 11% La), and adds 0.59. The polar vibrations' mean frequency, weighted by what each adds and taken over inverse squares, is 164 cm⁻¹.", "The lowest optical vibration's kinetic energy is 44% Sr, 41% La and 16% F, and the highest one's 96% F."]}, "run_times": {"this_property": ["r²SCAN DFPT Γ-point phonons, permittivity and Born charges with their ground state (10 atoms, 72 k-points, further k-points of its own for the field's response): 29 s on 16 vCPUs (Intel Xeon)."]}}